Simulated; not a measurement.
{"formula": "Li5Pd6Sn", "space_group": "Cmmm", "property": "electric field gradients and quadrupole couplings", "method": {"name": "r²SCAN", "program": "our DFT code", "known_error": "In our tests on 74 crystals, 83 quadrupole couplings of various elements lay typically 10% from the measured ones, and within 25% four times in five, though small ones can be far off."}, "notes": ["The gradients are for atoms at rest. Vzz is the tensor's principal value of largest size. A coupling is the size of eQVzz/h, for the isotope's tabulated quadrupole moment Q (Stone, IAEA, INDC(NDS)-0833, 2021). A site's number counts its element's sites in the structure's order.", "Spin–orbit coupling is left out, which can move the gradients at and beside Sn. In our tests it moved some heavy elements' by next to nothing, and Bi's in Bi₂Se₃ by over half."], "caution": "Some of these results are doubtful; see the notes after them.", "values": {"sites": {"Li1": {"Vzz_1e21_V_per_m2": 0.05, "asymmetry": 0.15, "Vzz_axis": "along c", "isotope": "7Li", "quadrupole_coupling_size_MHz": 0.052, "highest_NQR_line_MHz": 0.026}, "Li2": {"Vzz_1e21_V_per_m2": 0.02}, "Li3": {"Vzz_1e21_V_per_m2": -0.04}, "Pd1": {"Vzz_1e21_V_per_m2": null}, "Pd2": {"Vzz_1e21_V_per_m2": 0.66, "asymmetry": 0.56, "isotope": "105Pd", "quadrupole_coupling_size_MHz": 10.5, "highest_NQR_line_MHz": 3.0}, "Sn": {"Vzz_1e21_V_per_m2": -0.63, "asymmetry": 0.93}}}, "structure": {"cell": {"a": 4.304, "b": 12.773, "c": 6.044}, "sites": [["Li", "2a", 0, 0, 0], ["Li", "4i", 0, 0.3359, 0], ["Li", "4j", 0, 0.3301, 0.5], ["Pd", "4l", 0, 0.5, 0.2406], ["Pd", "8n", 0, 0.1696, 0.2405], ["Sn", "2d", 0, 0, 0.5]], "relaxed_in": "r²SCAN", "starting_structure": "a calculated one from the Open Quantum Materials Database"}, "ground_state": {"method": "r²SCAN", "program": "our DFT code", "energy_above_hull_meV_per_atom": 0, "magnetic_order": "none"}, "notes_on_the_results": {"notes": ["In 10²¹ V/m², Vzz comes out as −0.17 (asymmetry 0.14) at Pd1. That isn't given as a value, since it changes much with the k-points.", "The gradient at Pd2 is what is left of large parts that cancel. In our repeats of gradients over 0.3 × 10²¹ V/m² that passed our other checks, our DFT code's and VASP's sizes differed by over a quarter at 3 of 36 sites of Pd and 12 of 55 of Pt.", "At Pd2 and Sn, a coarser mesh of k-points may change the gradient by up to a quarter, or by 0.04 × 10²¹ V/m² where it is small.", "At Li2 the asymmetry comes out as 0.29, with Vzz along c, and 7Li's coupling and highest NQR line as 0.015 and 0.008 MHz. Only Vzz is given as a value, and it shows only that the gradient is near zero, since in a metal so small a one may be mostly the k-mesh's noise.", "At Li3 the asymmetry comes out as 0.49, with Vzz along c, and 7Li's coupling and highest NQR line as 0.036 and 0.019 MHz. Only Vzz is given as a value, and it shows only that the gradient is near zero, since in a metal so small a one may be mostly the k-mesh's noise.", "Where the asymmetry is near 1, Vzz's sign and axis say little."]}, "run_times": {"this_property": ["Our DFT code, r²SCAN single point with electric field gradients (12 atoms, 1,050 k-points): 14 s on 16 vCPUs (Intel Xeon).", "Our DFT code, r²SCAN single point with electric field gradients (12 atoms, 540 k-points): 35 s on 4 vCPUs (Intel Xeon).", "Together these used 6.1 vCPU-minutes."]}}